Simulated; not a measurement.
{"formula": "Pb5Ge3O11", "space_group": "P3", "property": "the elastic constants, and the bulk, shear and Young's moduli", "method": {"name": "small strains, starting from the crystal as relaxed in r²SCAN+rVV10", "program": "our DFT code", "run_in": "r²SCAN+rVV10", "as_run": ["Our DFT code strained the relaxed crystal, in r²SCAN+rVV10."], "in_general": "The cell is strained slightly along each independent direction, its atoms are relaxed, and the elastic constants are read from the stresses, in the ground state's own method and magnetic order. The moduli are Hill's means for a dense polycrystal at 0 K. They say how a perfect crystal gives at first, and nothing of when it yields or breaks. Our DFT code, VASP or ABINIT gives the forces and stresses, and our own scripts fit the constants to them. Outside our DFT code they also relax the atoms, and they correct VASP's stress for its cutoff."}, "notes": ["Our DFT code strained the relaxed crystal, in r²SCAN+rVV10."], "structure": {"cell": {"a": 10.174, "c": 10.63}, "sites": [["Pb", "1a", 0, 0, 0], ["Pb", "1a", 0, 0, 0.3297], ["Pb", "1a", 0, 0, 0.6554], ["Pb", "1b", "1/3", "2/3", 0.3247], ["Pb", "1b", "1/3", "2/3", 0.6661], ["Pb", "1b", "1/3", "2/3", 0.993], ["Pb", "3d", 0.4012, 0.068, 0.5116], ["Pb", "3d", 0.4116, 0.0845, 0.1483], ["Pb", "3d", 0.4169, 0.3403, 0.8455], ["Ge", "3d", 0.0559, 0.7158, 0.1716], ["Ge", "3d", 0.0526, 0.3272, 0.8341], ["Ge", "3d", 0.0637, 0.7097, 0.4762], ["O", "3d", 0.0212, 0.6202, 0.3225], ["O", "3d", 0.0812, 0.8289, 0.8661], ["O", "3d", 0.151, 0.5267, 0.8319], ["O", "3d", 0.1667, 0.4198, 0.1627], ["O", "3d", 0.1739, 0.1602, 0.4929], ["O", "3d", 0.1923, 0.1434, 0.1626], ["O", "3d", 0.188, 0.4527, 0.4757], ["O", "3d", 0.2903, 0.0442, 0.6939], ["O", "3d", 0.3531, 0.0933, 0.9475], ["O", "3d", 0.4302, 0.4233, 0.0606], ["O", "3d", 0.4321, 0.4304, 0.59]], "relaxed_in": "r²SCAN+rVV10", "starting_structure": "a measured one from the Crystallography Open Database"}, "values": {"bulk_modulus_in_GPa": 41, "shear_modulus_in_GPa": 25, "Young's_modulus_in_GPa": 61}, "notes_on_the_results": {"notes": ["Elastic constants in GPa (atoms relaxed under strains of about 1%, x along a and y in the plane of a and b): C₁₁ = 70.4, C₁₂ = 25.0, C₁₃ = 20.1, C₃₃ = 99.5, C₄₄ = 22.2, C₁₄ = −0.2, C₁₅ = −2.2.", "A polycrystal, by Hill's mean: bulk modulus 40.9 GPa, shear modulus 24.5 GPa, Young's modulus 61.3 GPa, Poisson's ratio 0.25."]}, "run_times": {"this_calculation": ["Our DFT code, r²SCAN+rVV10 relaxation in a fixed cell for the elastic constants, 5 runs (57 atoms, 3×3×3 k-mesh): from 47 s (3 steps) to 4.9 min (6 steps) on 16 vCPUs, summing to 15 min."]}}